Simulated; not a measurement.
{"formula": "C5H8F4N2O", "space_group": "C2/c", "property": "lattice thermal conductivity", "of": {"temperature_K": 600}, "method": {"name": "the phonons' Boltzmann equation with three-phonon, four-phonon and isotope scattering, and wave-like tunnelling between branches, on forces from r²SCAN+rVV10", "program": "The DFT code, phono3py 4.13 and FourPhonon 1.3, with our own scripts for the force constants", "known_error": "In our tests near 300 K, some in PBEsol, crystals that were too anharmonic for this method or had imaginary modes came out at 0.3 to 4 times the measured value."}, "notes": ["An element's sites are numbered in the order in which the structure lists them.", "Wavevectors q are in the reciprocal axes of the conventional cell.", "The remaining notes are on the crystal's structure and ground state.", "In a crystal of molecules, the gap in r²SCAN+rVV10 was typically 35 to 45% narrower than by G₀W₀ in our tests."], "caution": "Some of these results are doubtful; see the notes after them.", "values": {"conductivity_W_per_m_K": null}, "structure": {"cell": {"a": 9.994, "b": 10.467, "c": 6.734, "beta": 106.48}, "sites": [["C", "4e", 0, 0.1902, 0.25], ["C", "8f", 0.0094, 0.2697, 0.0651], ["C", "8f", 0.1075, 0.081, 0.3132], ["H", "8f", 0.0332, 0.2095, 0.9469], ["H", "8f", 0.0876, 0.3219, 0.5025], ["H", "8f", 0.1607, 0.0755, 0.4787], ["H", "8f", 0.1832, 0.0752, 0.2241], ["O", "4e", 0, 0.9843, 0.25], ["N", "8f", 0.1136, 0.3709, 0.1316], ["F", "8f", 0.1197, 0.4283, 0.945], ["F", "8f", 0.2442, 0.3049, 0.1934]], "relaxed_in": "r²SCAN+rVV10", "starting_structure": "a measured one from the Crystallography Open Database"}, "ground_state": {"method": "r²SCAN+rVV10", "program": "dft", "energy_above_hull_meV_per_atom": 716, "magnetic_order": "none"}, "notes_on_the_results": {"notes": ["The conductivity isn't settled, since the calculation gives its phonons a mean width of 38.6% of their frequencies, counting none as over 100%, which is too wide for the method, whose limit is 8%. That width may be the method's error, since the crystal has stiff bonds, with phonons up to 3106 cm⁻¹, and where such bonds swing, as in a molecular ion, this method can overstate four-phonon scattering. Without four-phonon scattering, whose calculated rates are unsure once they are so high, the mean width would be 5.0%. The fitted force constants give no imaginary phonon.", "Much of the heat would pass by tunnelling between modes, which this method overestimates in a crystal of weakly bound layers, chains or molecules. The solution itself came to 3.38 W/(m K), as a mean over directions. That and the figures below may be far off, and count as no values. In our tests, crystals that were too anharmonic mostly came out at 0.4 to 0.9 times their measured conductivities, but CuI at 4 times. The force constants were fitted to the forces in 70 randomly displaced supercells, with Born charges found by perturbation theory with r²SCAN.", "By direction, the solution came to 3.78 W/(m K) along a, 2.12 along b and 4.22 along c. The lowest isn't settled, since much of it is tunnelling between modes, which this method overestimates across weakly bound layers or chains. The middle principal value, 3.78, may be too high, since 99% of it is tunnelling between modes, which this method overestimates across weakly bound chains or molecules.", "The heat capacity is 3.17 MJ/(m³ K). In displacements as large as classical thermal motion's, the cubic forces are 18% of the harmonic ones. The strongest bonds set that figure, which says little of a loosely held atom. Over all the modes, most of which carry little heat, the phonons' widths are on average 38.6% of their frequencies, and would be 5.0% without four-phonon scattering. Four-phonon collisions make 63% of the scattering of those that carry the heat.", "Half of the heat is carried by phonons below 49 cm⁻¹, and nine tenths below 352, in a spectrum that reaches 3106 and whose widest gap runs from 1514 to 3039. Half is carried by free paths of over 0.32 nm, in modes that hold 0.98% of the heat capacity. Half is carried by phonons that are faster than 1.5 km/s, and half by those that live longer than 0.27 ps. These medians follow whichever modes still carry the heat, so more scattering can raise them.", "By frequency, in steps of 100 cm⁻¹ from zero, the shares of the heat are 84, 3, 1, 4, 1, 1, 0 and 4%, with 3% above 800. By branch, counted from the lowest at each wavevector, the first 6 carry 33, 15, 4, 8, 5 and 4%, and the other 114 together 33%.", "These are the 8 modes with the largest shares of the heat on this mesh of 150 wavevectors, each with its number of equivalent wavevectors, its frequency, speed and lifetime, and their joint share: branch 1 at q = (0, 0, 1/5), ×2, 21 cm⁻¹, 2.0 km/s, 2.2 ps, 10.3%; branch 1 at q = (1/5, 0, 1/5), ×2, 25 cm⁻¹, 1.7 km/s, 1.3 ps, 3.2%; branch 2 at q = (0, 0, 1/5), ×2, 26 cm⁻¹, 2.5 km/s, 0.43 ps, 3.2%; branch 1 at q = (1/5, 0, −1/5), ×2, 19 cm⁻¹, 1.9 km/s, 0.61 ps, 2.5%; branch 1 at q = (1/5, 0, 0), ×2, 14 cm⁻¹, 2.1 km/s, 0.71 ps, 2.3%; branch 2 at q = (1/5, 2/3, 0), ×4, 47 cm⁻¹, 1.4 km/s, 0.64 ps, 2.1%; branch 4 at q = (0, 1/3, 0), ×2, 43 cm⁻¹, 3.7 km/s, 0.10 ps, 1.8%; branch 1 at q = (1/5, 1/3, −1/5), ×4, 28 cm⁻¹, 2.0 km/s, 0.22 ps, 1.8%. The modes nearest Γ also stand for the longer waves that the mesh misses, so their shares, and those of the lowest frequencies, depend on the mesh. The four-phonon rates are sampled at random, so the lifetime and share of a mode that is scattered mostly that way can be far off.", "It would be 5% higher without four-phonon scattering, the same with one isotope of each element, and the same by relaxation times, which treat every collision as resisting the flow. Tunnelling between modes gives 99% of it, or 3.4 W/(m K), which is left out of the shares of the heat above. In grains of 100 nm, whose walls scatter every phonon, it is 3.38 W/(m K), or 100% as much. That includes 3.4 W/(m K) of tunnelling, which was calculated again with the walls' scattering added to the modes' widths. Of the heat in those grains, tunnelling aside, half is carried below 49 cm⁻¹ and nine tenths below 352, and the lowest three branches carry 51%. Tunnelling isn't calculated again for the mean values without four-phonon scattering and with one isotope of each element, but is held at 3.4 W/(m K).", "By the fitted force constants, the lowest optical mode at Γ is 29 cm⁻¹, with 41% of its kinetic energy on O, 22% on C (10% on C3), 19% on H and 15% on F (14% on F1); and the lowest mode of the waves that double the cell, at the zone-boundary point q = (1, 0, 0), is 31 cm⁻¹, with 41% of its kinetic energy on O, 22% on F (20% on F1), 17% on C and 17% on H. Under 40 cm⁻¹ the fit can be off by tens of cm⁻¹, and can hide a weak instability. A mode can be low because its atoms are heavy, so these shares needn't show which atom is held most loosely.", "At 600 K its phonons are strongly damped. Heat then also shifts their frequencies, which is left out, and can change the value by a third or more. The widths and the four-phonon share may be too high, and the conductivity too low, since the crystal has stiff bonds, with phonons up to 3106 cm⁻¹, and where such bonds swing, as in a molecular ion, this method can overstate four-phonon scattering. Hydrogen's zero-point motion is large, and its effect on the force constants is left out. In our test, r²SCAN gave LiH 1.5 times its measured conductivity, and NaH 3 times a pressed pellet's.", "In its harmonic spectrum, by frozen waves, a mode at Γ or on the zone's boundary is too soft, beside the calculation's noise, to be sure of its frequency or that it's real.", "The remaining notes are on the crystal's structure and ground state.", "Its volume ends 7% smaller than in the measured structure from which it began. The calculation leaves out thermal and zero-point expansion."]}, "run_times": {"this_property": ["Drawing of randomly displaced supercells: 12 s on 4 vCPUs (Intel Xeon).", "r²SCAN+rVV10 single point, 74 runs: from 6 s (120 atoms, 4 k-points) to 33 s (200 atoms, 2×2×2 k-mesh) on 16 vCPUs, summing to 19 min.", "r²SCAN DFPT permittivity and Born charges with their ground state (40 atoms, 36 k-points, further k-points of its own for the field's response): 12 s on 16 vCPUs (Intel Xeon).", "phono3py and FourPhonon, phonon Boltzmann transport with three-phonon scattering and randomly sampled four-phonon processes, after a fit of force constants to given forces (40 atoms, 150 three-phonon q-points): 19 min on 16 vCPUs (AMD EPYC).", "Together these used 10 vCPU-hours."]}}